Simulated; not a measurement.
{"formula": "V5Rh6Si", "space_group": "Immm", "property": "relaxed structure and formation energy", "method": {"name": "r²SCAN", "program": "dft", "known_error": "On magnetic metals in our tests, it missed measured formation enthalpies by 0.08 eV per atom and volumes by 2% on average. Its competing phases and elements may have used any of our builds. Put on one zero, their energies agreed within 0.13 meV per atom in nine of ten, but about one magnetic run in fifty ended in another state."}, "notes": ["A learned potential took the relaxation's first steps, and DFT finished it. No distortion of lower symmetry was looked for, except any that an order of spins or orbitals brings, so the crystal may be unstable against one.", "The hull is built from a list of measured and predicted phases of these elements, in the same method. Most of those were relaxed by a learned potential and then loosely by DFT, which in a few left the potential's cell as it was.", "In our tests the cohesive energies of 22 transition metals missed by 0.4 eV per atom on average, and a compound carries its elements' errors in proportion.", "The states at the Fermi level are averaged over about 0.1 eV.", "A label such as V1 counts that element's sites, in the structure's order.", "The formation energy is relative to bcc V, fcc Rh and diamond Si.", "Our list of phases has no other structure of this formula, so none was compared.", "r²SCAN can give a metal moments that are too large, or that the real one lacks, and can choose the wrong order."], "structure": {"cell": {"a": 3.99, "b": 6.927, "c": 11.631}, "sites": [["V", "2a", 0, 0, 0], ["V", "4i", 0, 0, 0.3075], ["V", "4j", 0.5, 0, 0.1428], ["Rh", "4h", 0, 0.2095, 0.5], ["Rh", "8l", 0, 0.276, 0.1678], ["Si", "2d", 0.5, 0, 0.5]], "relaxed_in": "r²SCAN", "before_relaxation": {"source": "a guess, made by putting other elements into another crystal's structure, and relaxing or resizing it with learned potentials", "space_group": "Immm", "cell": {"a": 3.935, "b": 6.986, "c": 11.602}, "sites": [["V", "2a", 0, 0, 0], ["V", "4i", 0, 0, 0.3076], ["V", "4j", 0.5, 0, 0.1414], ["Rh", "4h", 0, 0.2093, 0.5], ["Rh", "8l", 0, 0.2731, 0.1675], ["Si", "2d", 0.5, 0, 0.5]]}}, "values": {"formation_energy_eV_per_atom": -0.566, "energy_above_hull_meV_per_atom": 0, "cohesive_energy_eV_per_atom": 5.62, "band_gap_eV": 0.0, "states_at_fermi_level_per_eV_per_atom": 0.36, "unenhanced_sommerfeld_coefficient_mJ_per_K2_per_mol_of_atoms": 0.85, "density_g_per_cm3": 9.3, "volume_Å3_per_atom": 13.39, "magnetic_order": "antiferromagnetic", "kind_of_order_is_decided_in_this_method": true, "net_moment_μB_per_formula_unit": 0.0, "dimensions_of_bonding": 3, "is_polar": false, "nearest_neighbours_Å": {"Rh–Si": 2.47, "V–Rh": 2.51, "V–V": 2.6}, "neighbours": {"V1": "4 V at 2.60 Å and 8 Rh (4 at 2.73 and 4 at 2.83 Å) [cuboctahedron]", "V2": "8 Rh (2 at 2.51, 4 at 2.54 and 2 at 2.67 Å) and 2 V at 2.77 Å", "V3": "5 V (2 at 2.60, 2 at 2.77 and 1 at 3.32 Å) and 8 Rh (2 at 2.61, 2 at 2.69 and 4 at 2.78 Å)", "Rh1": "2 Si at 2.47 Å, 6 V (2 at 2.61, 2 at 2.67 and 2 at 2.83 Å) and 5 Rh (4 at 2.79 and 1 at 2.90 Å)", "Rh2": "1 Si at 2.49 Å, 7 V at 2.51 to 2.78 Å and 5 Rh (4 at 2.79 and 1 at 3.10 Å)", "Si": "8 Rh (4 at 2.47 and 4 at 2.49 Å) [cube]"}, "shortest_distances_of_other_pairs_Å": {"V–Si": 3.0, "Si–Si": 3.99}, "lowest_mixture_of_other_formulas": [{"formula": "VRh", "space_group": "Cmmm", "share_of_atoms": 0.611, "formation_energy_eV_per_atom": -0.442, "structure_is_from": "the Materials Project"}, {"formula": "V2Rh5Si", "space_group": "Pbam", "share_of_atoms": 0.222, "formation_energy_eV_per_atom": -0.594, "structure_is_from": "Alexandria"}, {"formula": "VRhSi", "space_group": "Pnma", "share_of_atoms": 0.167, "formation_energy_eV_per_atom": -0.763, "structure_is_by_analogy": true}], "energy_above_that_mixture_meV_per_atom": -37}, "notes_on_the_results": {"notes": ["The relaxed crystal is itself among the listed phases, one built by analogy with a form of V₅Rh₆Ge."]}, "run_times": {"relaxation_and_ground_state": ["The learned potential PET-OMat, first guess at the structure, which DFT may not use (12 atoms): 6 s on 4 vCPUs (Intel Xeon).", "r²SCAN single point (12 atoms, 72 k-points, spin-polarised): 45 s on 4 vCPUs (AMD EPYC).", "r²SCAN relaxation, 2 runs (spin-polarised): 25 s (12 atoms, 240 k-points, 7 steps) and 52 s (24 atoms, 270 k-points, 6 steps) on 16 vCPUs (AMD EPYC).", "r²SCAN single point (12 atoms, 300 k-points, light settings): 14 s on 4 vCPUs (AMD EPYC).", "r²SCAN single point, 30 runs (spin-polarised): from 10 s (12 atoms, 300 k-points, light settings) to 2.6 min (24 atoms, 180 k-points, light settings) on 16 vCPUs (AMD EPYC), summing to 17 min.", "r²SCAN single point with band energies (24 atoms, 270 k-points, bands at 150 k-points, spin-polarised): 78 s on 16 vCPUs (AMD EPYC).", "Together these used 5.4 vCPU-hours."]}}